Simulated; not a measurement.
{"formula": "Ag8GeS6", "space_group": "Pna2_1", "property": "relaxed structure and ground state", "method": {"name": "B3LYP", "program": "dft", "in_general": "The crystal is relaxed with density functional theory in a plane-wave PAW code, using B3LYP, a hybrid functional that was fitted to molecules, with a fifth of exact exchange, with spin. DFT starts from a learned potential's guess (PET-MAD or PET-OMat) where that lies near the starting structure, and from the starting structure too where the guess goes far. A few collinear magnetic orders are tried wherever a moment survives, and the relaxation keeps the starting symmetry unless such an order lowers it. All this is at 0 K, for perfectly ordered crystals, without zero-point energy, spin–orbit coupling, a Hubbard U or long-range dispersion forces. Here r²SCAN relaxes each crystal first and searches its magnetic orders. B3LYP then relaxes it again on a coarser k-mesh, and its energy is corrected to the usual mesh by the change that r²SCAN shows between the two. In HSE06, where we tested it, that leaves an error of about 2 meV per atom in an insulator, and up to 20 in a metal. Where both functionals give a crystal no moments and a gap of over 0.15 eV, and r²SCAN shows that the coarser mesh displaces its structure, that is corrected in the same way."}, "structure": {"cell": {"a": 15.578, "b": 7.861, "c": 11.002}, "sites": [["Ag", "4a", 0.0155, 0.0161, 0], ["Ag", "4a", 0.0619, 0.2348, 0.2185], ["Ag", "4a", 0.063, 0.547, 0.9229], ["Ag", "4a", 0.0976, 0.631, 0.5662], ["Ag", "4a", 0.1259, 0.2633, 0.759], ["Ag", "4a", 0.2295, -0.0133, 0.9718], ["Ag", "4a", 0.2386, 0.8878, 0.6046], ["Ag", "4a", 0.2388, 0.6132, 0.8137], ["Ge", "4a", 0.1222, 0.7426, 0.2369], ["S", "4a", 0.0069, 0.7364, 0.116], ["S", "4a", 0.114, 0.7825, 0.7587], ["S", "4a", 0.1289, 0.2502, -0.0062], ["S", "4a", 0.1175, 0.5108, 0.3585], ["S", "4a", 0.122, 0.9772, 0.3546], ["S", "4a", 0.2409, 0.7283, 0.1223]], "relaxed_in": "B3LYP", "starting_structure": "a measured one from the Crystallography Open Database", "before_relaxation": {"space_group": "Pna2_1", "cell": {"a": 15.149, "b": 7.476, "c": 10.589}, "sites": [["Ag", "4a", 0.0169, 0.0104, 0], ["Ag", "4a", 0.0622, 0.2257, 0.2348], ["Ag", "4a", 0.0677, 0.5617, 0.9165], ["Ag", "4a", 0.0813, 0.5908, 0.5939], ["Ag", "4a", 0.127, 0.2231, 0.7741], ["Ag", "4a", 0.2237, 0, 0.9797], ["Ag", "4a", 0.2273, 0.8842, 0.5822], ["Ag", "4a", 0.2412, 0.6277, 0.8034], ["Ge", "4a", 0.1243, 0.7285, 0.2495], ["S", "4a", 0.0046, 0.73, 0.1295], ["S", "4a", 0.1136, 0.8131, 0.763], ["S", "4a", 0.1224, 0.2668, 0.009], ["S", "4a", 0.1225, 0.49, 0.3725], ["S", "4a", 0.1274, 0.9684, 0.3741], ["S", "4a", 0.2418, 0.7335, 0.1275]]}}, "values": {"volume_Å3_per_atom": 22.46, "density_g_per_cm3": 5.56, "formation_energy_eV_per_atom": -0.252, "band_gap_eV": 1.84, "least_direct_gap_eV": 1.84, "magnetic_order": "none"}, "measured": ["Measured at an unlisted temperature: a = 15.149 Å, b = 7.476 Å and c = 10.589 Å (Eulenberger, Monatshefte für Chemie - Chemical Monthly, 1977; COD 9009692). The relaxed volume is 12.3% larger. In the measured cell, the relaxed fractional coordinates put the farthest atom 0.44 Å from its measured place. One Ag atom's 3 nearest Ag in the measured crystal lie at a mean of 3.14 Å, and in the relaxed one the same atoms lie at a mean of 3.48 Å. One Ag atom's 4 nearest S in the measured crystal lie at a mean of 2.66 Å, and in the relaxed one the same atoms lie at a mean of 2.89 Å. Either the calculation or the measurement may be at fault, since published coordinates are often much less sure than the cell."], "notes_on_the_results": {"notes": ["Relaxed Ag₈GeS₆: space group Pna2_1, 60 atoms in the primitive cell, 22.46 Å³ per atom, 5.56 g/cm³", "Neighbours: Ag1 has 3 S (2 at 2.55 and 1 at 2.67 Å) and 3 Ag (1 at 3.04, 1 at 3.36 and 1 at 3.37 Å). Ag2 and Ag3 have 4 S at 2.67 to 2.94 Å and 4 Ag at 3.03 to 3.43 Å. Ag4 has 3 S (1 at 2.44, 1 at 2.49 and 1 at 3.36 Å, the nearest two 165° apart) and 5 Ag at 3.01 to 3.37 Å [1 more S at 3.60 Å]. Ag5 has 3 S (1 at 2.58, 1 at 2.59 and 1 at 2.60 Å) and 2 Ag at 3.03 and 3.32 Å [AgS₃ trigonal plane]. Ag6 has 4 S (3 at 2.61 to 2.70 and 1 at 3.36 Å) and 5 Ag at 3.10 to 3.58 Å. Ag7 has 4 S (3 at 2.63 to 2.71 and 1 at 3.37 Å) and 2 Ag at 3.01 and 3.16 Å [AgS₄, with angles of 85 to 137°; 1 more S at 3.71 Å]. Ag8 has 2 S at 2.43 and 2.46 Å (171° apart) and 6 Ag at 3.03 to 3.50 Å. Ge has 4 S (2 at 2.24, 1 at 2.25 and 1 at 2.26 Å) [GeS₄ tetrahedron]. S1 and S5 have 1 Ge at 2.24 to 2.25 Å and 4 Ag (3 at 2.46 to 2.74 and 1 at 3.36 to 3.37 Å). S2 has 6 Ag (5 at 2.43 to 2.78 and 1 at 3.36 Å). S3 has 6 Ag at 2.55 to 2.69 Å. S4 has 1 Ge at 2.26 Å and 4 Ag at 2.49 to 2.94 Å. S6 has 1 Ge at 2.24 Å and 3 Ag (1 at 2.58, 1 at 2.63 and 1 at 2.70 Å). The shortest Ag–Ge distance is 3.73 Å.", "DFT ends in this structure both from the starting structure and from a learned potential's guess. Those two relaxations were in r²SCAN, from whose result B3LYP went on.", "Formation energy: −0.252 eV per atom, from fcc Ag (space group Fm-3m), Ge (space group Fd-3m) and orthorhombic S₈ (space group Fddd).", "Magnetism: no moments.", "r²SCAN had relaxed the crystal to 20.13 Å³ per atom.", "Band gap (B3LYP): 1.84 eV, direct, at Γ. On this structure r²SCAN's gap is 0.91 eV, and direct."]}, "run_times": {"this_calculation": ["The learned potential PET-MAD, first guess at the structure, which DFT may not use (60 atoms): 21 s on 4 vCPUs (AMD EPYC).", "r²SCAN single point, 6 runs (60 atoms): from 53 s (36 k-points) to 3.8 min (32 k-points) on 16 vCPUs, summing to 9.6 min.", "r²SCAN single point (60 atoms, 4 k-points): 37 s on 4 vCPUs (AMD EPYC).", "r²SCAN relaxation, 2 runs (60 atoms): 56 s (12 k-points, 6 steps) and 80 s (16 k-points, 7 steps) on 16 vCPUs (AMD EPYC).", "B3LYP single point, 2 runs (60 atoms, 4 k-points): 48 to 62 s each on 32 vCPUs (AMD EPYC).", "B3LYP single point (60 atoms, 4 k-points): 25 min on 32 vCPUs (Intel Xeon).", "B3LYP relaxation (60 atoms, 4 k-points, 7 steps): 16 min on 32 vCPUs (Intel Xeon).", "r²SCAN single point with band energies, 2 runs (60 atoms, 16 k-points): 2.8 min (bands at 4 k-points) and 8.1 min (bands at 42 k-points) on 16 vCPUs (Intel Xeon).", "Together these used 29 vCPU-hours."]}}